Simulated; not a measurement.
{"film": "amorphous LaAlO₃", "gas": "Ne", "method": "Plane-wave PAW DFT in VASP 6.6.1, at Γ, in fixed periodic cells with one neutral molecule or atom of the gas. The learned potential PET-MAD-S 1.6, with D3, proposed the sites and paths, and chose the optimiser's steps. Any structure here was then relaxed on r²SCAN+rVV10's own forces, with a cutoff of 400 eV and VASP's standard PAW datasets for most non-metals. Those settings also gave the vibrations, and leave multiple bonds such as N₂'s about 1% too long. Energies are single points at those structures, with more accurate datasets and a cutoff of 600 eV, in r²SCAN+rVV10, rev-vdW-DF2, PBE0-D3(BJ) and r²SCAN. The last lacks long-range dispersion, and any of them may prefer another site or path than the first's. Spin is assumed to be absent. Energies have no zero-point or thermal term, unless they say so.", "cells": "The film is modelled by 6 periodic cells, with no surface, which were chosen from 8 for a low energy and a wide gap. First the learned potential PET-MAD-S 1.6 quenched them from the melt at a median of about 60 K/ps, with springs to keep hot anions from pairing. r²SCAN, in an earlier build of our DFT code, then aged each by keeping whichever of over 100 local disturbances lowered it, and r²SCAN+rVV10 relaxed it to zero stress. This case tried 5 of them, with their atoms relaxed again in VASP.", "check_against_measurements": "This case has no verdict of its own. r²SCAN+rVV10's medians, with zero-point energy, were compared with measurements by marks that were set beforehand. For He, Ne, H₂, O₂, Ar and N₂ in plain, melt-quenched amorphous SiO₂ they're 0.07 eV from silica glass's heats of solution on average, and five bind too strongly. That passes the mark of 0.1 eV, but is 64% of their mean size, so it shows little more than that they're small. SiO₂ of ordinary density that was built by bond switching does the same.", "known_errors": "These are in r²SCAN+rVV10, with percentages of the values' mean size. A case's cells scatter by 0.12 eV (33%) on average, as a standard deviation, so a median of five is itself rough. In cells of 22 films, nearly all of light elements, eight k-points, relaxing at the final settings, or single points in a second code (our DFT code) each moved the value by at most 0.006 eV (under 2%) on average, as did eight copies of the cell with one molecule, in the learned potential. A harder search from another seed found a site more than 0.05 eV lower in 1 of 30 cells, by 0.38 eV (57% of that one).", "film_alone": {"atoms_in_a_cell": {"Al": 21, "La": 21, "O": 63}, "density_g_per_cm3": 4.96, "median_gap_at_Γ_eV": {"r²SCAN+rVV10": 4.14, "rev-vdW-DF2": 3.63, "PBE0-D3(BJ)": 6.0, "r²SCAN": 4.22}}, "definitions": "A cell's energy of solution is that of moving one molecule or atom from the vacuum to the lowest site found in that cell, and is negative where it binds. The gas has to stay whole, with no new covalent bond, though it may bind to a metal's ion, and H₂O, NH₃, HF and H₂ to any cation. The potential relaxed it from dozens of starts in each cell, and r²SCAN+rVV10 from the lowest few of those. A real film also has rare sites that cells so small lack, which could hold the first of a gas more tightly. The gas's vibrations are harmonic, with the film held. One whose force constant is negative or under 0.05 eV/Å² is listed as soft, and is raised to that wherever it's used. The film's strain energy is that of its atoms as they stand, with the gas taken away, minus the relaxed film's. Two of the film's atoms count as bonded up to 0.33 Å beyond their covalent radii's sum, but not a metal to a metal, Si or Ge, nor two cations that only share an edge. A bond is listed as broken or made only if their distance also changes by more than 0.5 Å.", "cells_with_a_value": 5, "doubts": ["Some of these results are doubtful; see the notes after them."], "median_energy_of_solution_eV": {"r²SCAN+rVV10": 0.26, "rev-vdW-DF2": 0.45, "PBE0-D3(BJ)": 0.44, "r²SCAN": 0.4}, "methods_with_dispersion_agree": {"on_the_sign": true, "spread_eV": 0.19, "as_a_percent_of_r²SCAN+rVV10's": 73}, "r²SCAN+rVV10's_median_with_the_gas's_zero-point_energy_eV": 0.29, "by_cell": {"cell 1": {"energy_above_the_free_gas_eV": {"r²SCAN+rVV10": 0.26, "rev-vdW-DF2": 0.45, "PBE0-D3(BJ)": 0.44, "r²SCAN": 0.4}, "r²SCAN+rVV10": {"zero-point_energy_above_the_free_gas's_eV": 0.03, "gas's_wavenumbers_per_cm": [90, 200, 250], "nearest_contacts_Å": "Ne···O 2.64, Ne···O 2.65, Ne···O 2.65, Ne···O 2.69, Ne···O 2.70, Ne···La 2.72", "gas's_Bader_charge": -0.05, "from_its_centre_to_the_untouched_film's_nearest_atom_Å": 2.56, "film's_largest_move_Å": "O 0.13", "film's_strain_energy_eV": 0.05, "film's_bonds_changed": "none", "film's_atoms_within_4_Å_of_that_centre": "O 0.92 -2.04 1.39; O -0.23 2.55 0.66; O -2.27 1.35 -0.20; O 0.07 -0.34 -2.67; O 1.64 0.64 2.05; La 1.19 -2.07 -1.30; O -1.39 -2.02 -1.26; Al -1.71 1.87 1.36; Al 2.28 -0.95 1.58; O -1.48 0.50 2.48; Al -1.17 2.52 -1.13; O 2.91 -0.99 -0.10; Al 0.20 0.60 3.10; O 0.55 2.49 -1.93; Al -1.52 -1.11 -2.77; Al 0.94 1.15 -3.07; La 2.22 2.72 0.72; La -3.57 -0.67 -0.25"}}, "cell 2": {"energy_above_the_free_gas_eV": {"r²SCAN+rVV10": 0.34, "rev-vdW-DF2": 0.55, "PBE0-D3(BJ)": 0.5, "r²SCAN": 0.48}, "r²SCAN+rVV10": {"zero-point_energy_above_the_free_gas's_eV": 0.04, "gas's_wavenumbers_per_cm": [160, 210, 230], "nearest_contacts_Å": "Ne···O 2.57, Ne···O 2.61, Ne···O 2.71, Ne···O 2.76, Ne···Al 2.76, Ne···La 2.77", "gas's_Bader_charge": -0.05, "from_its_centre_to_the_untouched_film's_nearest_atom_Å": 2.43, "film's_largest_move_Å": "O 0.21", "film's_strain_energy_eV": 0.07, "film's_bonds_changed": "none", "film's_atoms_within_4_Å_of_that_centre": "O 0.56 -1.81 -1.74; O -2.61 0.13 -0.17; O -0.26 -1.18 2.42; O 1.53 1.25 1.93; Al 0.37 2.44 1.24; La 0.12 -2.69 0.63; O 0.34 2.72 -0.45; O -0.98 1.54 2.14; La 1.15 1.30 -2.22; O 2.68 0.14 -0.94; Al 0.32 0.40 2.88; O -1.07 0.95 -2.64; Al -2.56 1.20 1.23; Al 2.31 -1.50 -1.43; O 2.44 -2.22 0.20; La -2.16 -1.10 -2.28; O -2.14 -2.89 -0.48; La 3.85 -0.06 1.03"}}, "cell 3": {"energy_above_the_free_gas_eV": {"r²SCAN+rVV10": 0.28, "rev-vdW-DF2": 0.47, "PBE0-D3(BJ)": 0.49, "r²SCAN": 0.43}, "r²SCAN+rVV10": {"zero-point_energy_above_the_free_gas's_eV": 0.03, "gas's_wavenumbers_per_cm": [130, 150, 250], "nearest_contacts_Å": "Ne···O 2.64, Ne···O 2.64, Ne···O 2.68, Ne···O 2.70, Ne···La 2.73, Ne···La 2.80", "gas's_Bader_charge": -0.05, "from_its_centre_to_the_untouched_film's_nearest_atom_Å": 2.5, "film's_largest_move_Å": "O 0.21", "film's_strain_energy_eV": 0.07, "film's_bonds_changed": "none", "film's_atoms_within_4_Å_of_that_centre": "O 2.23 1.36 0.36; O -1.58 -1.38 1.60; O 1.25 -0.40 -2.34; O -2.02 1.76 -0.35; La -2.61 -0.65 -0.46; La 2.60 -0.94 -0.42; O 1.71 -1.47 1.76; O 0.94 -2.77 -0.65; La 1.41 0.67 2.61; O -0.19 2.33 2.03; O -1.81 -0.19 -2.57; Al -1.71 2.51 1.19; La -1.04 2.04 -2.47; Al 1.90 2.73 -0.73; La 0.06 -3.13 1.65; La -0.10 -2.20 -2.89; O 1.61 2.31 -2.48; O -2.08 -2.80 -1.48; O 0.50 3.73 -0.41; Al 2.33 0.78 -2.99"}}, "cell 4": {"energy_above_the_free_gas_eV": {"r²SCAN+rVV10": 0.11, "rev-vdW-DF2": 0.27, "PBE0-D3(BJ)": 0.24, "r²SCAN": 0.25}, "r²SCAN+rVV10": {"zero-point_energy_above_the_free_gas's_eV": 0.03, "gas's_wavenumbers_per_cm": [130, 140, 200], "nearest_contacts_Å": "Ne···O 2.65, Ne···O 2.66, Ne···O 2.75, Ne···O 2.79, Ne···O 2.83, Ne···La 2.85", "gas's_Bader_charge": -0.05, "from_its_centre_to_the_untouched_film's_nearest_atom_Å": 2.54, "film's_largest_move_Å": "O 0.13", "film's_strain_energy_eV": 0.04, "film's_bonds_changed": "none", "film's_atoms_within_4_Å_of_that_centre": "O -2.12 1.34 -0.86; O 2.18 -1.44 -0.49; O 2.03 1.80 0.45; O -0.70 -2.18 -1.58; O -1.62 0.75 2.19; La -0.66 -1.15 2.52; La -0.49 2.86 -0.15; Al 0.95 -2.54 -1.12; O 1.65 -0.93 2.73; O 1.68 1.66 -2.47; La 3.45 -0.19 1.05; La -2.84 -0.79 -2.18; Al 2.66 2.36 -1.13; O -2.19 -2.83 1.37; Al 2.10 2.58 2.03; La 2.55 -0.53 -2.93; O 0.54 3.31 2.05"}}, "cell 5": {"energy_above_the_free_gas_eV": {"r²SCAN+rVV10": 0.16, "rev-vdW-DF2": 0.29, "PBE0-D3(BJ)": 0.32, "r²SCAN": 0.3}, "r²SCAN+rVV10": {"zero-point_energy_above_the_free_gas's_eV": 0.03, "gas's_wavenumbers_per_cm": [50, 160, 190], "nearest_contacts_Å": "Ne···O 2.60, Ne···O 2.63, Ne···La 2.76, Ne···O 3.01, Ne···O 3.02, Ne···O 3.02", "gas's_Bader_charge": -0.05, "from_its_centre_to_the_untouched_film's_nearest_atom_Å": 2.4, "film's_largest_move_Å": "O 0.26", "film's_strain_energy_eV": 0.1, "film's_bonds_changed": "none", "film's_atoms_within_4_Å_of_that_centre": "O -1.64 1.71 1.09; O 1.07 -1.77 1.63; La -0.32 0.20 -2.73; O 2.99 0.33 0.15; O 1.32 -1.30 -2.38; O -2.44 -0.53 -1.71; La 1.57 0.19 2.70; O 0.81 2.41 -1.98; La 2.55 -1.96 -0.32; O 1.22 2.36 1.86; La -3.15 -0.64 0.77; Al -0.49 2.88 1.73; Al -0.19 -2.83 2.22; O -1.92 -2.33 2.07; O -1.04 -3.10 -1.73; O -1.90 2.79 -1.60; Al -2.67 2.63 0.00; Al -0.30 3.60 -1.32; Al -2.54 -2.27 -1.87; La 2.94 2.41 -0.85"}}}, "notes_on_the_results": {"doubts": ["At cell 3's lowest site, the relaxation stopped at its limit, with forces of up to 0.04 eV/Å.", "In cell 3, 1 of r²SCAN+rVV10's relaxations to a site didn't converge, so a lower site may have been missed."]}, "run_times": ["r²SCAN+rVV10 relaxation and vibrations of the free gas, in VASP (1 atoms): 50 s on 16 vCPUs (AMD EPYC).", "single points in r²SCAN+rVV10, then rev-vdW-DF2, then r²SCAN, then PBE0-D3(BJ), in VASP, 16 runs (1 to 106 atoms): 209 to 12,514 s each on 16 vCPUs (AMD EPYC, Intel Xeon).", "r²SCAN+rVV10 relaxation of the film alone, in VASP, 10 runs (105 atoms): 484 to 6,739 s each on 16 vCPUs (AMD EPYC, Intel Xeon).", "the search for sites and paths with the learned potential PET-MAD-S 1.6, 5 runs (106 atoms): 3,135 to 6,542 s each on 16 vCPUs (AMD EPYC).", "r²SCAN+rVV10 relaxation of the gas at a site, in VASP, 16 runs (106 atoms): 475 to 2,902 s each on 16 vCPUs (AMD EPYC, Intel Xeon).", "r²SCAN+rVV10 search for the saddle at a top, in VASP, 20 runs (106 atoms): 924 to 3,432 s each on 16 vCPUs (AMD EPYC, Intel Xeon).", "r²SCAN+rVV10 relaxations from both sides of the highest top, in VASP, 5 runs (106 atoms): 3,448 to 8,013 s each on 16 vCPUs (AMD EPYC, Intel Xeon).", "single points in r²SCAN+rVV10, in VASP, 10 runs (105 atoms): 591 to 3,129 s each on 16 vCPUs (AMD EPYC, Intel Xeon).", "r²SCAN+rVV10 vibrations of the gas in the held film, in VASP, 10 runs (106 atoms): 1,058 to 1,722 s each on 16 vCPUs (AMD EPYC, Intel Xeon)."]}